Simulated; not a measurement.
{"formula": "Tb2Ge2O7", "space_group": "P4_12_12", "property": "electric field gradients and quadrupole couplings", "method": {"name": "r²SCAN", "program": "our DFT code", "known_error": "In our tests on 74 crystals, 83 quadrupole couplings of various elements lay typically 10% from the measured ones, and within 25% four times in five, though small ones can be far off."}, "notes": ["The gradients are for atoms at rest. Vzz is the tensor's principal value of largest size. A coupling is the size of eQVzz/h, for the isotope's tabulated quadrupole moment Q (Stone, IAEA, INDC(NDS)-0833, 2021). A site's number counts its element's sites in the structure's order.", "Any hyperfine field from the 4f moments of Tb is left out.", "The remaining notes are on the crystal's structure and ground state.", "Tb is calculated as trivalent, with its 4f electrons held in the core, so their moment and levels are left out. Its PAW file is pslibrary's, regenerated with an added f projector that was set by agreement with VASP.", "Tb's filled 4f level can really lie above the anions' bands, and narrow the gap greatly.", "The gap in r²SCAN is usually too narrow, unless a real 4f level lies inside it."], "caution": "Some of these results are doubtful; see the notes after them.", "values": {"sites": {"Tb": {"Vzz_1e21_V_per_m2": null}, "Ge": {"Vzz_1e21_V_per_m2": -8.25, "asymmetry": 0.53, "isotope": "73Ge", "quadrupole_coupling_size_MHz": 39.1, "highest_NQR_line_MHz": 6.37}, "O1": {"Vzz_1e21_V_per_m2": 12.0, "asymmetry": 0.31, "Vzz_axis": "at 23° to its shortest bond (to Ge)", "isotope": "17O", "quadrupole_coupling_size_MHz": 7.43, "highest_NQR_line_MHz": 2.19}, "O2": {"Vzz_1e21_V_per_m2": 8.99, "asymmetry": 0.17, "Vzz_axis": "at right angles to c (towards a neighbouring Ge)", "isotope": "17O", "quadrupole_coupling_size_MHz": 5.56, "highest_NQR_line_MHz": 1.66}, "O3": {"Vzz_1e21_V_per_m2": 7.93, "asymmetry": 0.04, "Vzz_axis": "towards a neighbouring Ge", "isotope": "17O", "quadrupole_coupling_size_MHz": 4.91, "highest_NQR_line_MHz": 1.47}, "O4": {"Vzz_1e21_V_per_m2": 9.65, "asymmetry": 0.13, "Vzz_axis": "towards a neighbouring Ge", "isotope": "17O", "quadrupole_coupling_size_MHz": 5.97, "highest_NQR_line_MHz": 1.78}}}, "structure": {"cell": {"a": 6.834, "c": 12.456}, "sites": [["Tb", "8b", 0.1246, 0.352, 0.1149], ["Ge", "8b", 0.0994, 0.1533, 0.63], ["O", "4a", 0.8038, 0.8038, 0], ["O", "8b", 0.0301, 0.0764, 0.874], ["O", "8b", 0.0626, 0.6621, 0.1783], ["O", "8b", 0.1431, 0.314, 0.2953]], "relaxed_in": "r²SCAN", "starting_structure": "a calculated one from the Materials Project"}, "ground_state": {"method": "r²SCAN", "program": "our DFT code", "energy_above_hull_meV_per_atom": 0, "magnetic_order_without_4f_moments": "none"}, "notes_on_the_results": {"notes": ["In 10²¹ V/m², Vzz comes out as +13.6 (asymmetry 0.94) at Tb. That isn't given as a value, since the 4f electrons are frozen as a round shell, which leaves out their own gradient.", "By Löwdin's projections, O1's p orbital along the axis of Vzz holds 1.49 electrons, and the two across it 1.80 each on average; O2's p orbital along the axis of Vzz holds 1.54 electrons, and the two across it 1.76 each on average; O4's p orbital along the axis of Vzz holds 1.53 electrons, and the two across it 1.76 each on average. These counts move charge from anions to cations, so they compare only between sites with like neighbours, and to about 0.03 electron. In our tests such counts followed large changes of a gradient, but not always those of about 10%.", "Where the asymmetry is near 1, Vzz's sign and axis say little."]}, "run_times": {"this_property": ["Our DFT code, r²SCAN single point with electric field gradients (44 atoms, 64 k-points): 23 s on 16 vCPUs (AMD EPYC).", "Our DFT code, r²SCAN single point (44 atoms, 64 k-points): 17 s on 16 vCPUs (AMD EPYC).", "Together these used 11 vCPU-minutes."]}}